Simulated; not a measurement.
{"formula": "MoO3", "space_group": "Pna2_1", "property": "Raman spectrum", "method": {"name": "harmonic modes at Γ, from force constants, Born charges and Raman tensors by perturbation theory in r²SCAN, with Placzek's formula for a powder's areas at 532 nm and 300 K, off resonance", "program": "The DFT code, with our own scripts for the modes, their symmetries and their areas", "known_error": "In our tests on 40 insulators, half of 110 measured Raman lines were met within 1.4%, and nine in ten within 7%; the line of largest area was the one that is measured strongest in 8 of 10 crystals (whose spectra we took from memory), and no efficiency was set against a measured one."}, "notes": ["Strongest means of largest area. Widths aren't calculated, and a narrow line may stand taller.", "Only a few kinds of bond are examined in naming a mode's motion, so it may also stretch others.", "Polar modes are given at their transverse frequencies, with only the Raman area that is scattered within about 15 cm⁻¹ of those. Their longitudinal and oblique waves scatter at other frequencies, and are left out of the lines, the total and the shares.", "Stability away from Γ wasn't calculated.", "The remaining notes are on the crystal's structure and ground state.", "The gap in r²SCAN is typically 20 to 30% too narrow, by our tests."], "caution": "Some of these results are doubtful; see the notes after them.", "values": {"lines_allowed_by_symmetry": 45, "strongest_line_cm-1": 859, "strongest_line_percent_of_area": 50, "strongest_line_efficiency_1e-9_per_cm_per_sr": 5200, "total_efficiency_1e-9_per_cm_per_sr": 10000, "lines": [{"frequency_cm-1": 59, "symmetry": "A1", "area_percent_of_strongest": 19, "kinetic_energy_and_motion": "O 88%"}, {"frequency_cm-1": 70, "symmetry": "A2", "area_percent_of_strongest": 2, "kinetic_energy_and_motion": "Mo 66%, O 34%"}, {"frequency_cm-1": 77, "symmetry": "B1", "area_percent_of_strongest": "<1", "kinetic_energy_and_motion": "O 93%"}, {"frequency_cm-1": 90, "symmetry": "A2", "area_percent_of_strongest": 4, "kinetic_energy_and_motion": "O 63%, Mo 37%"}, {"frequency_cm-1": 105, "symmetry": "A2", "area_percent_of_strongest": "<1", "kinetic_energy_and_motion": "Mo 61%, O 39%"}, {"frequency_cm-1": 130, "symmetry": "A1", "area_percent_of_strongest": 3, "kinetic_energy_and_motion": "Mo 63%, O 37%"}, {"frequency_cm-1": 141, "symmetry": "A1", "area_percent_of_strongest": 5, "kinetic_energy_and_motion": "O 66%, Mo 34%"}, {"frequency_cm-1": 178, "symmetry": "A1", "area_percent_of_strongest": 2, "kinetic_energy_and_motion": "O 81%, Mo 19%"}, {"frequency_cm-1": 181, "symmetry": "B1", "area_percent_of_strongest": "<1", "kinetic_energy_and_motion": "Mo 65%, O 35%"}, {"frequency_cm-1": 205, "symmetry": "B2", "area_percent_of_strongest": "<1", "kinetic_energy_and_motion": "O 51%, Mo 49%"}, {"frequency_cm-1": 217, "symmetry": "A1", "area_percent_of_strongest": 2, "kinetic_energy_and_motion": "Mo 53%, O 47%"}, {"frequency_cm-1": 234, "symmetry": "B2", "area_percent_of_strongest": 1, "kinetic_energy_and_motion": "O 74%, Mo 26%"}, {"frequency_cm-1": 246, "symmetry": "B1", "area_percent_of_strongest": 1, "kinetic_energy_and_motion": "O 62%, Mo 38%"}, {"frequency_cm-1": 265, "symmetry": "A2", "area_percent_of_strongest": 1, "kinetic_energy_and_motion": "O 76%, Mo 24%"}, {"frequency_cm-1": 268, "symmetry": "B1", "area_percent_of_strongest": "<1", "kinetic_energy_and_motion": "O 96%"}, {"frequency_cm-1": 274, "symmetry": "A2", "area_percent_of_strongest": 1, "kinetic_energy_and_motion": "O 81%, Mo 19%"}, {"frequency_cm-1": 279, "symmetry": "B2", "area_percent_of_strongest": "<1", "kinetic_energy_and_motion": "O 83%, Mo 17%"}, {"frequency_cm-1": 283, "symmetry": "B2", "area_percent_of_strongest": "<1", "kinetic_energy_and_motion": "O 86%"}, {"frequency_cm-1": 298, "symmetry": "A2", "area_percent_of_strongest": "<1", "kinetic_energy_and_motion": "O 57%, Mo 43%"}, {"frequency_cm-1": 307, "symmetry": "A1", "area_percent_of_strongest": "<1", "kinetic_energy_and_motion": "O 97%"}, {"frequency_cm-1": 311, "symmetry": "B2", "area_percent_of_strongest": 6, "kinetic_energy_and_motion": "O 96%"}, {"frequency_cm-1": 319, "symmetry": "B1", "area_percent_of_strongest": "<1", "kinetic_energy_and_motion": "O 100%"}, {"frequency_cm-1": 344, "symmetry": "B1", "area_percent_of_strongest": "<1", "kinetic_energy_and_motion": "O 95%"}, {"frequency_cm-1": 349, "symmetry": "A1", "area_percent_of_strongest": 4, "kinetic_energy_and_motion": "O 79%, Mo 21%"}, {"frequency_cm-1": 354, "symmetry": "B2", "area_percent_of_strongest": "<1", "kinetic_energy_and_motion": "O 78%, Mo 22%"}, {"frequency_cm-1": 355, "symmetry": "B1", "area_percent_of_strongest": "<1", "kinetic_energy_and_motion": "O 79%, Mo 21%"}, {"frequency_cm-1": 359, "symmetry": "A2", "area_percent_of_strongest": "<1", "kinetic_energy_and_motion": "O 82%, Mo 18%"}, {"frequency_cm-1": 398, "symmetry": "B2", "area_percent_of_strongest": "<1", "kinetic_energy_and_motion": "O 92%"}, {"frequency_cm-1": 409, "symmetry": "A2", "area_percent_of_strongest": "<1", "kinetic_energy_and_motion": "O 90%"}, {"frequency_cm-1": 418, "symmetry": "A2", "area_percent_of_strongest": "<1", "kinetic_energy_and_motion": "O 98%"}, {"frequency_cm-1": 424, "symmetry": "A1", "area_percent_of_strongest": 1, "kinetic_energy_and_motion": "O 100%"}, {"frequency_cm-1": 447, "symmetry": "B2", "area_percent_of_strongest": "<1", "kinetic_energy_and_motion": "Mo 63%, O 37%"}, {"frequency_cm-1": 491, "symmetry": "B1", "area_percent_of_strongest": 1, "kinetic_energy_and_motion": "Mo 65%, O 35%"}, {"frequency_cm-1": 499, "symmetry": "A2", "area_percent_of_strongest": "<1", "kinetic_energy_and_motion": "O 99%; stretches Mo–O"}, {"frequency_cm-1": 544, "symmetry": "A1", "area_percent_of_strongest": 2, "kinetic_energy_and_motion": "O 100%; stretches Mo–O"}, {"frequency_cm-1": 757, "symmetry": "B2", "area_percent_of_strongest": "<1", "kinetic_energy_and_motion": "O 85%, Mo 15%; stretches Mo–O"}, {"frequency_cm-1": 769, "symmetry": "A2", "area_percent_of_strongest": 35, "kinetic_energy_and_motion": "O 88%; stretches Mo–O"}, {"frequency_cm-1": 770, "symmetry": "B2", "area_percent_of_strongest": "<1", "kinetic_energy_and_motion": "O 88%; stretches Mo–O"}, {"frequency_cm-1": 840, "symmetry": "B1", "area_percent_of_strongest": "<1", "kinetic_energy_and_motion": "O 91%; stretches Mo–O"}, {"frequency_cm-1": 859, "symmetry": "A1", "area_percent_of_strongest": 100, "kinetic_energy_and_motion": "O 91%; stretches Mo–O"}, {"frequency_cm-1": 904, "symmetry": "A1", "area_percent_of_strongest": 1, "kinetic_energy_and_motion": "O 81%, Mo 19%; stretches Mo–O"}, {"frequency_cm-1": 912, "symmetry": "B1", "area_percent_of_strongest": "<1", "kinetic_energy_and_motion": "O 80%, Mo 20%; stretches Mo–O"}, {"frequency_cm-1": 940, "symmetry": "B1", "area_percent_of_strongest": "<1", "kinetic_energy_and_motion": "O 100%; stretches Mo–O"}, {"frequency_cm-1": 1015, "symmetry": "A2", "area_percent_of_strongest": "<1", "kinetic_energy_and_motion": "O 93%; stretches Mo–O"}, {"frequency_cm-1": 1029, "symmetry": "B2", "area_percent_of_strongest": "<1", "kinetic_energy_and_motion": "O 97%; stretches Mo–O"}], "optical_modes_by_where_symmetry_allows_them": {"Raman": "12A2", "Raman and infrared": "11A1 + 11B1 + 11B2"}, "mean_electronic_permittivity": 5.3}, "measured": ["Measured on MoO3 (Pnma): electronic permittivity 5.7.", "Measured on MoO3 (Pnma): electronic permittivity 5.31.", "Measured on MoO3 (Pnma): electronic permittivity 5 (300 K, average over directions)."], "structure": {"cell": {"a": 5.587, "b": 5.423, "c": 7.164}, "sites": [["Mo", "4a", 0.0834, 0.006, 0], ["O", "4a", 0.0083, 0.9309, 0.2479], ["O", "4a", 0.1987, 0.2867, 0.4594], ["O", "4a", 0.2512, 0.7711, 0.5362]], "relaxed_in": "r²SCAN", "starting_structure": "a calculated one from the Alexandria database"}, "ground_state": {"method": "r²SCAN", "program": "dft", "energy_above_hull_meV_per_atom": 0, "magnetic_order": "none"}, "notes_on_the_results": {"notes": ["In the vibration at 859 cm⁻¹, with the largest move of an atom taken as 0.1 Å, the first-order changes of length include −0.01 to +0.11 Å for Mo–O (1.73 to 1.91 Å long, and changing most at 1.73).", "With a least direct gap of only 2.24 eV in r²SCAN, the Raman strengths are rough, and in our test a gap of 1.2 eV gave ZnO the wrong strongest line. They grow fast as a gap narrows, so any error in the gap shows in them, and a laser of 2.33 eV that is near the real gap, or above it, gives other strengths, by resonance."]}, "run_times": {"this_property": ["r²SCAN DFPT Γ-point phonons, permittivity and Born charges with their ground state (16 atoms, 72 k-points, further k-points of its own for the field's response): 51 s on 16 vCPUs (AMD EPYC).", "r²SCAN DFPT Γ-point phonons with their ground state (16 atoms, 280 k-points): 91 s on 16 vCPUs (AMD EPYC).", "r²SCAN DFPT Raman tensors and χ⁽²⁾ with their ground state (16 atoms, 80 k-points, 100-point k-mesh for the density and further k-points of its own for the field's response): 2.8 min on 16 vCPUs (AMD EPYC).", "Together these used 83 vCPU-minutes."]}}